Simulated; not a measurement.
{"formula": "As2SeS2", "space_group": "P2_1/c", "property": "lattice thermal conductivity", "of": {"temperature_K": 300}, "method": {"name": "the phonons' Boltzmann equation with three-phonon, four-phonon and isotope scattering, and wave-like tunnelling between branches, on forces from r²SCAN+rVV10", "program": "The DFT code, phono3py 4.13 and FourPhonon 1.3, with our own scripts for the force constants", "known_error": "In our test of r²SCAN+rVV10 near 300 K on 14 crystals of layers or chains, and none of molecules, it was typically a factor of 1.4 from the measured value, and mostly too high."}, "notes": ["Se and S are ordered here on sites with like surroundings, over which a real sample may mix them at random. The conductivity is the ordered model's. Scattering by disorder is left out, so the disordered alloy's may be several times lower, above all where it mixes unlike masses.", "The conductivity is a mean over directions, for the perfect lattice as it is at 0 K, whether or not that survives to this temperature.", "The force constants were fitted to the forces in 70 randomly displaced supercells, with Born charges found by perturbation theory with r²SCAN.", "Across weak bonds the value is the least sure: in three layered crystals, other random supercells moved it by 11 to 24%, and the ratio of the best direction to the worst by up to 37%.", "The strongest bonds set the cubic forces' share, which says little of a loosely held atom.", "The carriers' medians are weighted by the heat that each mode carries, and that of the free path needn't be the product of the other two. These medians follow whichever modes still carry the heat, so more scattering can raise them.", "The carriers' speed along a direction is only its part that way, and the figures that name no direction are of the mean.", "Branches are counted from the lowest at each wavevector.", "The phonons' mesh has 325 wavevectors, and a listed mode's share of the heat is that of all its equivalent wavevectors together. The modes nearest Γ also stand for the longer waves that the mesh misses, so their shares, and those of the lowest frequencies, depend on the mesh.", "Tunnelling between branches is in the conductivity, and is left out of the shares of the heat and of the medians.", "The grains' walls are taken to scatter every phonon. The values by axis within one grain have the bulk crystal's tunnelling.", "An element's sites are numbered in the order in which the structure lists them.", "Wavevectors q are in the reciprocal axes of the conventional cell.", "The remaining notes are on the crystal's structure and ground state.", "The gap in r²SCAN+rVV10 is typically 20 to 30% too narrow, by our tests."], "caution": "The crystal's structure or ground state is in some doubt; see the notes after the results.", "structure": {"cell": {"a": 4.483, "b": 9.458, "c": 11.921, "beta": 107.48}, "sites": [["As", "4e", 0.053, 0.1288, 0.2785], ["As", "4e", 0.2881, 0.673, 0.9833], ["Se", "4e", 0.1802, 0.0825, 0.6633], ["S", "4e", 0.0602, 0.7044, 0.5987], ["S", "4e", 0.3688, 0.6313, 0.3831]], "relaxed_in": "r²SCAN+rVV10", "starting_structure": "a calculated one from the Alexandria database"}, "values": {"conductivity_W_per_m_K": 1.5, "conductivity_by_axis_W_per_m_K": {"a": 0.85, "b": 1.3, "c": 2.3}, "principal_conductivities_W_per_m_K": [0.72, 1.3, 2.3], "isotopically_pure_conductivity_W_per_m_K": 1.5, "conductivity_in_100_nm_grains_W_per_m_K": 1.1, "conductivity_by_axis_within_one_100_nm_grain_W_per_m_K": {"a": 0.62, "b": 1.0, "c": 1.7}, "frequency_below_which_heat_is_carried_in_100_nm_grains_cm-1": {"50%": 37, "90%": 142}, "percent_of_heat_by_the_lowest_three_branches_in_100_nm_grains": 58, "lattice_thermal_diffusivity_mm2_per_s": 0.93, "isochoric_heat_capacity_MJ_per_m3_K": 1.58, "heat_carriers": {"median_free_path_nm": 29, "median_speed_km_per_s": 1.7, "median_lifetime_ps": 14, "percent_of_heat_capacity_that_carries_half_the_heat": 0.71}, "heat_carriers_along_the_best_direction": {"median_speed_km_per_s": 1.6, "median_lifetime_ps": 16, "percent_of_heat_capacity_that_carries_half_the_heat": 0.43}, "heat_carriers_along_the_worst_direction": {"median_speed_km_per_s": 1.1, "median_lifetime_ps": 14, "percent_of_heat_capacity_that_carries_half_the_heat": 0.42}, "frequency_below_which_heat_is_carried_cm-1": {"50%": 31, "90%": 103}, "percent_of_heat_by_frequency_cm-1": {"0 to 20": 22, "20 to 40": 44, "40 to 60": 14, "60 to 80": 6, "80 to 100": 4, "100 to 120": 2, "120 to 140": 1, "140 to 160": 1, "160 to 180": 1, "over 180": 5}, "percent_of_heat_by_branch": {"1": 19, "2": 24, "3": 25, "4": 4, "5": 2, "6": 2, "7 to 60": 24}, "modes_that_carry_the_most_heat": [{"branch": 3, "at": "q = (0, 0, 1/5)", "equivalent_wavevectors": 2, "frequency_cm-1": 23, "speed_km_per_s": 3.8, "lifetime_ps": 50, "percent_of_heat": 4.6}, {"branch": 3, "at": "q = (1/13, 0, −1/5)", "equivalent_wavevectors": 2, "frequency_cm-1": 26, "speed_km_per_s": 3.8, "lifetime_ps": 30, "percent_of_heat": 2.8}, {"branch": 2, "at": "q = (1/13, 0, 0)", "equivalent_wavevectors": 2, "frequency_cm-1": 11, "speed_km_per_s": 2.8, "lifetime_ps": 51, "percent_of_heat": 2.5}, {"branch": 3, "at": "q = (0, 1/5, 1/5)", "equivalent_wavevectors": 4, "frequency_cm-1": 34, "speed_km_per_s": 3.4, "lifetime_ps": 17, "percent_of_heat": 2.5}, {"branch": 2, "at": "q = (0, 0, 1/5)", "equivalent_wavevectors": 2, "frequency_cm-1": 15, "speed_km_per_s": 2.5, "lifetime_ps": 56, "percent_of_heat": 2.3}, {"branch": 3, "at": "q = (1/13, 0, 0)", "equivalent_wavevectors": 2, "frequency_cm-1": 15, "speed_km_per_s": 3.0, "lifetime_ps": 34, "percent_of_heat": 2.0}, {"branch": 3, "at": "q = (0, 1/5, 0)", "equivalent_wavevectors": 2, "frequency_cm-1": 21, "speed_km_per_s": 2.8, "lifetime_ps": 27, "percent_of_heat": 1.9}, {"branch": 2, "at": "q = (0, 1/5, 0)", "equivalent_wavevectors": 2, "frequency_cm-1": 19, "speed_km_per_s": 2.6, "lifetime_ps": 30, "percent_of_heat": 1.8}], "heat_capacity_weighted_anharmonic_linewidth_percent_of_frequency": 1.7, "cubic_forces_at_classical_thermal_displacements_percent_of_harmonic": 17, "four_phonon_percent_of_heat_carrying_phonons_scattering": 9, "tunnelling_percent_of_conductivity": 7}, "ground_state": {"method": "r²SCAN+rVV10", "program": "dft", "energy_above_hull_meV_per_atom": 20, "magnetic_order": "none"}, "notes_on_the_results": {"notes": ["The direction of the lowest principal value lies 1° from the normal to b and c.", "The conductivity would be 11% higher without four-phonon scattering, and unchanged in the relaxation-time approximation.", "Our own correction for the longest sound waves, which phono3py's mesh samples poorly, gives 14% of the conductivity.", "Tunnelling isn't calculated again for the mean values without four-phonon scattering, with one isotope of each element and in grains, but is held at 0.11 W/(m K).", "By the fitted force constants, the lowest optical mode at Γ is 45 cm⁻¹, with 53% of its kinetic energy on As (39% on As1 and 15% on As2), 25% on Se and 22% on S (14% on S1); and the lowest mode of the waves that double the cell, at q = (0, 1/2, 0), is 28 cm⁻¹, moving the atoms mostly along a, with 51% of its kinetic energy on As (31% on As2 and 20% on As1), 29% on Se and 20% on S (11% on S1). Under 40 cm⁻¹ the fit can be off by tens of cm⁻¹, and can hide a weak instability.", "A separate calculation of its harmonic spectrum, by frozen waves, found no imaginary mode at its own wavevectors.", "The remaining notes are on the crystal's structure and ground state.", "The crystal lies 20 meV per atom above another structure of this formula, one from our own calculations in space group P2_1/c too but with its atoms arranged differently."]}, "run_times": {"this_property": ["Drawing of randomly displaced supercells: 1 s on 4 vCPUs (Intel Xeon).", "r²SCAN+rVV10 single point, 74 runs: from 19 s (80 atoms, 4 k-points) to 67 s (100 atoms, 8 k-points) on 16 vCPUs (AMD EPYC), summing to 42 min.", "r²SCAN DFPT permittivity and Born charges with their ground state (20 atoms, 48 k-points, further k-points of its own for the field's response): 6 s on one H100 GPU.", "phono3py and FourPhonon, phonon Boltzmann transport with three-phonon scattering and randomly sampled four-phonon processes, after a fit of force constants to given forces (20 atoms, 325 three-phonon q-points): 5.6 min on 16 vCPUs (AMD EPYC).", "Together these used 13 vCPU-hours and 6 s of an H100."]}}